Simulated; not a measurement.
{"formula": "C22H14N2", "space_group": "P-1", "property": "effective masses", "method": {"name": "r²SCAN+rVV10 without spin–orbit coupling or phonons, as the bare bands' conductivity masses, averaged over each edge's carriers at 300 K", "program": "The DFT code and BoltzTraP2 26.3.1"}, "notes": ["A carrier's mass is the harmonic mean over directions.", "The distance to the next band is the least at one k-point, among the states within 0.1 eV of the edge.", "A density-of-states mass gives the effective density of states at 300 K, and can lie under the conductivity mass where a band isn't parabolic.", "Coordinates of k are in the reciprocal axes of the conventional cell.", "The remaining notes are on the crystal's structure and ground state.", "In a crystal of molecules, the gap in r²SCAN+rVV10 was typically 35 to 45% narrower than by G₀W₀ in our tests."], "caution": "Some of these results are doubtful; see the notes after them.", "values": {"electron_mass_mₑ": 2.0, "electron_masses_by_direction_mₑ": {"at 13° from [111]": 1.2, "at 13° from b": 2.4, "at 16° from [10−1]": 4.5}, "electron_density_of_states_mass_mₑ": 2.0, "effective_density_of_conduction_states_at_300_K_per_cm3": 6.9e+19, "conduction_bottom_at": "zone-boundary point k = (0.5, 0, 0)", "distance_to_the_next_conduction_band_eV": 0.73, "hole_mass_mₑ": 5.7, "hole_masses_by_direction_mₑ": {"at 2° from b": 3.2, "at 5° from the normal to the bc plane": 5.5, "at 12° from c": 33}, "hole_density_of_states_mass_mₑ": 5.1, "effective_density_of_valence_states_at_300_K_per_cm3": 2.9e+20, "valence_top_at": "zone-boundary point k = (0.5, 0, −0.5)", "distance_to_the_next_valence_band_eV": 0.53}, "structure": {"cell": {"a": 6.29, "b": 6.945, "c": 9.511, "alpha": 103.15, "beta": 99.68, "gamma": 91.79}, "sites": [["C", "2i", 0.0216, 0.4936, 0.3558], ["C", "2i", 0.0632, 1.0022, 0.3177], ["C", "2i", 0.0942, 0.0625, 0.8068], ["C", "2i", 0.1373, 0.7465, 0.0713], ["C", "2i", 0.1815, 0.5532, 0.6132], ["C", "2i", 0.2, 0.5454, 0.467], ["C", "2i", 0.2695, 0.9318, 0.3176], ["C", "2i", 0.3067, 0.8028, 0.189], ["C", "2i", 0.3643, 0.6137, 0.727], ["C", "2i", 0.4318, 0.9826, 0.4447], ["C", "2i", 0.479, 0.3299, 0.1776], ["H", "2i", 0.0399, 0.4874, 0.2437], ["H", "2i", 0.0271, 0.1038, 0.4138], ["H", "2i", 0.1634, 0.6442, 0.9721], ["H", "2i", 0.2547, 0.0085, 0.8091], ["H", "2i", 0.3555, 0.5808, 0.4413], ["H", "2i", 0.3369, 0.2808, 0.0938], ["H", "2i", 0.4627, 0.743, 0.1831], ["N", "2i", 0.0613, 0.1904, 0.9281]], "relaxed_in": "r²SCAN+rVV10", "starting_structure": "a measured one from the Crystallography Open Database"}, "ground_state": {"method": "r²SCAN+rVV10", "program": "dft", "energy_above_hull_meV_per_atom": 356, "magnetic_order": "none"}, "notes_on_the_results": {"notes": ["The remaining notes are on the crystal's structure and ground state.", "Its volume ends 7% smaller than in the measured structure from which it began. The calculation leaves out thermal and zero-point expansion."], "on_the_method": {"known_error": "We have no test on crystals of molecules or on bands as narrow as its holes', whose masses depend strongly on the functional, and whose real carriers often hop as small polarons."}}, "run_times": {"this_property": ["r²SCAN+rVV10 single point with band energies, 5 runs (38 atoms, 30 k-points): from 11 s (bands at 74 k-points) to 25 s (bands at 320 k-points) on 16 vCPUs (AMD EPYC), summing to 89 s.", "BoltzTraP2, band interpolation and Boltzmann transport (38 atoms, 2 bands, 464 irreducible k-points): 6 s on 4 vCPUs (AMD EPYC).", "Together these used 24 vCPU-minutes."]}}